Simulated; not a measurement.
{"formula": "WNi2Pt6", "space_group": "C2/m", "property": "orbital make-up of the electronic states", "method": {"name": "r²SCAN, with Löwdin's projections of the states", "program": "our DFT code", "known_error": "In our tests on 61 crystals, our DFT code and VASP agreed within 0.05 eV on a centre and 1 point on a share nine times in ten, but another choice of orbitals often changes a share by 10 to 60% of itself, and typically moves a centre by 0.1 eV, or by 0.3 for an early metal's d and 0.7 for a metal's p."}, "notes": ["Our DFT code projects the states on free atoms' orbitals, made orthogonal by Löwdin's method, and our own script averages over energy, so counts and shares are approximate.", "A shell's centre is the mean energy of the middle 80% of its filled states, over all its element's atoms, and its marks are the means around their 10% and 90% points. Its count includes its share of the bonds, so a formally empty shell has one too.", "Energies are from the Fermi level, and states are counted down to −12 eV, or −17 for W 5d. A shell may have gaps between its marks, so its centre is a mean and needn't be a level. Weight in a distant band can pull a mark far out, and the centre too.", "Densities of states are of both spins, and are converged to about 5%, except beside narrow peaks and in dips. Those at the Fermi level are averaged over about 0.1 eV, so beside a steep edge they take in its tail.", "The rest of the states lies in shells that aren't named, such as most elements' outer s, or in no orbital, as between the atoms. Most metals' empty p shells aren't projected on, so their neighbours' counts and shares take in part of that weight.", "These states are calculated without spin–orbit coupling, which would split Pt 5d and W 5d."], "values": {"filled_shells": {"W 5d": {"electrons_per_atom": 4.8, "centre_eV": -3.98, "lower_mark_eV": -6.7, "upper_mark_eV": -1.1}, "Ni 3d": {"electrons_per_atom": 8.8, "centre_eV": -1.62, "lower_mark_eV": -3.8, "upper_mark_eV": -0.5}, "Pt 5d": {"electrons_per_atom": 8.9, "centre_eV": -3.93, "lower_mark_eV": -6.5, "upper_mark_eV": -1.1}}, "states_at_the_fermi_level_per_eV_per_atom": 0.82, "mean_states_per_eV_per_atom_in_ranges_from_the_fermi_level": {"−1.5 to 0 eV": 1.33, "−0.3 to 0 eV": 0.92, "0 to 0.3 eV": 0.79, "0 to 1.5 eV": 0.7}, "shares_at_the_fermi_level_percent": {"Pt 5d": 59, "Ni 3d": 24, "W 5d": 9, "the rest": 9}, "states_at_the_fermi_level_per_eV_per_atom_of_its_element": {"W 5d": 0.63, "Ni 3d": 0.87, "Pt 5d": 0.73}}, "structure": {"cell": {"a": 8.623, "b": 3.835, "c": 8.193, "beta": 108.48}, "sites": [["W", "2a", 0, 0, 0], ["Ni", "4i", 0.3423, 0, 0.7866], ["Pt", "4i", 0.0011, 0, 0.6785], ["Pt", "4i", 0.3327, 0, 0.4455], ["Pt", "4i", 0.3342, 0, 0.1063]], "relaxed_in": "r²SCAN", "starting_structure": "a calculated one from the Alexandria database"}, "ground_state": {"method": "r²SCAN", "program": "our DFT code", "energy_above_hull_meV_per_atom": 30, "magnetic_order": "none"}, "notes_on_the_results": {"notes": ["Within 1.5 eV of the Fermi level the density of states, per eV and atom and averaged over about 0.1 eV, is highest (1.63) at −1.20 eV. Within 1.5 eV of the Fermi level it is lowest (0.58) at the upper end of that range."]}, "run_times": {"this_property": ["Our DFT code, r²SCAN single point with density of states (9 atoms, 11×11×11 k-mesh, 20×20×20 k-mesh for the density of states): 1.7 min on 16 vCPUs (AMD EPYC)."]}}